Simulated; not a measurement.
{"material": "amorphous SiO₂/largely crystalline HfO₂ with an oxide layer of 75% Sn and 25% C", "family": "dipole layers between amorphous silica and largely crystalline hafnia", "design": {"dopant": "C", "codopant": "Sn", "share": 75}, "added_cations_1e14_per_cm2": {"C": 1.81, "Sn": 5.44}, "method": "Learned potentials made this structure. NEP89 quenched the two films, and PET-MAD relaxed them, and then, with every mass set to 25 u, melted the middle of the stack at 5000 K, held it at 3200 K for 4.5 ps, cooled it to 1400 K in 9 ps and then to 100 K, and relaxed it. r²SCAN at 500 eV (PAW, Γ point, dipole correction) then relaxed it for up to 12 steps, towards 0.12 eV/Å. Atoms tagged 0 stayed where the potentials put them, and those tagged 2 moved as one body. The undoped stacks' and crystalline oxides' values were calculated beforehand in the DFT code, with the same PAW files. A threshold shift is the vacuum step of a blank, which is the same stack with a layer of HfO₂, less this stack's. In trials with C alone, no chain of bonds joined the silica to the hafnia in 12 of 16 cells. The shift of such a cell is that of two separate faces with the oxide between them, and not of a bonded gate stack. About half of the carbon was free CO₂.", "check_against_measurements": "This method missed its check: for six elements, differences between mean shifts were 0.32 V off, where 0.25 was allowed and predicting no change gives 0.44. That supports a large change's direction, and not its size. The other quantities are unchecked. No measured shift was compared for C. No measured shift was compared for Sn.", "limits": "There is no silicon channel, gate metal or fixed charge, and the layer was put at the interface by hand. The potentials have no explicit long-range electrostatics. PET-MAD's energies favour large dipoles more than r²SCAN's do, so it probably exaggerates differences between layers. The slab's free faces can set its gap. The melt's height is fixed by an assumed volume for each oxide, which the added thickness mostly repeats.", "note": "This is one small glass. Its step scatters from glass to glass by 0.6 to 1.2 V, depending on the layer, so only the mean of many is a prediction. A state's shares are as the DFT code divides it among the atoms, and another division would give other shares.", "zero_of_the_shifts": "The blank only adds HfO₂ to HfO₂, which should shift nothing, yet its vacuum step lies 0.26 ± 0.05 V from that of the stack with no layer, for an unknown cause. So the zero of these shifts is unsure by about that much, and those from the blank were mostly more negative than the measured ones. This layer's mean shift is negative from the blank and positive from the stack with no layer, so the calculation doesn't show which way it moves a threshold.", "threshold_shift_of_all_cells_V": {"mean": -0.036, "standard_error": 0.083, "cells": 109, "mean_from_the_stack_with_no_layer": 0.243}, "left_out_of_the_mean_because": "the gap was under 0.2 eV", "r2SCAN": {"vacuum_step_hafnia_less_silica_eV": -0.721, "slab_gap_eV": 0.085, "highest_filled_state_shares": {"Si": 0.0, "O": 0.92, "Hf": 0.04, "Sn": 0.03, "C": 0.0}, "lowest_empty_state_shares": {"Si": 0.0, "O": 0.79, "Hf": 0.03, "Sn": 0.17, "C": 0.0}, "threshold_shift_V": -1.254, "largest_force_left_eV_per_angstrom": 0.462, "dopants": {"C": {"effective_coordination_number": 2.99, "oxygen_bond_angstrom": 1.281, "share_of_its_oxygens_on_Si": 0.0, "share_of_its_oxygens_on_Hf": 0.33}, "Sn": {"effective_coordination_number": 4.78, "oxygen_bond_angstrom": 2.045, "share_of_its_oxygens_on_Si": 0.38, "share_of_its_oxygens_on_Hf": 0.42}}, "Si_O_Si_bridges": 43, "oxygens_on_one_Si": 10, "O_O_bonds": 0}, "structure_from_the_learned_potentials": {"cell_angstrom": [10.5, 10.5, 30.0], "elements": "Si Si O O O Si O Si Si O O Si O O Si O O O O O O Si O O Si Si Si Si O O O Si O O O O Si O Si O O O O O Si O O O Si O O Si O Si O O Si O O O Si O Si O O O O O Si O Si O O O O Hf O Hf O Hf O O Hf O Hf Hf O O Hf O O O Hf O Hf O Hf O O O Hf O Hf O Hf Hf O Hf O O O O O O O O O O O O Hf O O O O Hf Hf O O Hf O O O Hf Hf Hf O Hf O O Hf O O O O Sn O O Sn O Sn O O Sn O C O O O Sn O O C O O O Sn O", "tags": "011011000100011110110110101111011001110111111100100100111010000011000100212111112222122221121212211111221112212111212121221212121222212221112211111111111111111111111111", "positions_angstrom": [[5.265, 9.789, 6.464], [7.54, 5.764, 9.509], [1.828, 5.551, 13.734], [4.364, 3.748, 6.869], [8.609, 5.273, 10.614], [1.953, 5.756, 15.359], [2.082, 4.79, 7.519], [4.171, 7.804, 8.477], [0.012, 1.104, 7.191], [3.576, 9.231, 12.166], [4.382, 6.175, 8.196], [0.307, 8.926, 6.199], [2.952, 1.602, 7.674], [10.308, 1.686, 13.505], [8.78, 9.166, 11.309], [6.608, 4.458, 15.255], [8.357, 6.186, 14.301], [5.263, 8.869, 7.841], [9.587, 2.914, 11.28], [9.998, 9.986, 12.039], [6.665, 4.502, 8.989], [3.492, 7.769, 11.519], [1.794, 2.928, 9.415], [0.81, 10.486, 6.302], [0.44, 0.22, 13.198], [8.231, 9.89, 6.436], [1.051, 6.242, 12.507], [8.942, 7.555, 13.651], [6.508, 5.139, 12.74], [1.898, 0.634, 12.559], [0.596, 0.721, 8.689], [7.507, 4.851, 13.979], [3.275, 6.678, 15.578], [3.448, 6.298, 5.828], [4.139, 8.991, 5.538], [7.508, 10.056, 10.805], [3.209, 0.251, 11.725], [6.828, 2.633, 10.842], [2.056, 1.378, 9.007], [2.011, 7.181, 11.601], [9.332, 8.351, 10.006], [10.423, 7.209, 13.108], [6.446, 6.568, 10.426], [8.654, 3.799, 13.568], [9.936, 4.359, 10.598], [4.58, 1.082, 12.047], [1.498, 8.148, 5.408], [10.365, 4.466, 8.996], [9.078, 2.45, 12.8], [6.758, 9.815, 5.777], [2.825, 8.132, 7.619], [5.857, 3.454, 9.888], [8.307, 6.558, 8.288], [2.994, 7.885, 6.011], [3.959, 8.049, 10.01], [2.84, 0.515, 10.138], [5.594, 5.718, 11.555], [8.932, 0.849, 6.828], [8.153, 8.078, 12.338], [9.318, 9.075, 5.51], [3.603, 5.219, 7.089], [0.397, 2.699, 7.08], [4.455, 2.186, 7.475], [5.073, 0.924, 6.638], [4.9, 4.419, 10.808], [0.532, 5.079, 11.525], [5.297, 2.321, 8.874], [10.45, 8.149, 7.618], [1.056, 3.74, 8.189], [4.497, 6.706, 12.192], [9.045, 8.014, 8.447], [8.076, 9.159, 7.869], [2.093, 5.784, 24.532], [5.548, 8.432, 17.408], [9.089, 5.784, 24.529], [9.32, 8.709, 19.376], [10.38, 5.176, 18.571], [3.965, 5.656, 20.363], [4.697, 3.868, 16.866], [7.364, 0.653, 20.436], [9.082, 2.974, 24.588], [2.088, 0.533, 24.538], [0.34, 1.825, 24.166], [0.344, 0.572, 22.583], [9.285, 3.283, 18.733], [9.095, 9.663, 23.069], [9.094, 0.535, 24.54], [0.339, 3.298, 22.78], [3.841, 7.073, 24.164], [5.839, 1.826, 20.28], [8.695, 6.975, 20.086], [5.59, 8.223, 24.592], [7.13, 5.649, 20.415], [5.586, 0.533, 24.525], [2.186, 8.899, 19.165], [7.348, 0.566, 22.582], [2.092, 4.411, 23.061], [9.124, 4.55, 20.882], [2.006, 5.069, 20.993], [3.142, 4.743, 18.831], [4.134, 8.421, 15.974], [7.7, 6.544, 16.937], [9.086, 4.409, 23.063], [7.327, 5.82, 22.582], [0.21, 5.839, 20.454], [3.994, 1.031, 20.332], [1.899, 0.969, 16.346], [5.584, 4.413, 23.065], [2.093, 2.976, 24.589], [0.642, 7.666, 19.77], [2.091, 8.226, 24.59], [1.98, 9.944, 20.899], [3.973, 9.888, 19.076], [7.46, 4.272, 18.845], [7.345, 8.544, 22.78], [9.099, 1.856, 20.27], [5.586, 5.781, 24.543], [9.233, 9.904, 20.976], [3.829, 0.564, 22.577], [3.613, 1.864, 18.56], [5.592, 9.655, 23.061], [5.583, 2.974, 24.589], [0.71, 2.577, 18.749], [3.842, 8.54, 22.772], [9.044, 3.906, 16.755], [3.836, 1.824, 24.158], [2.517, 3.243, 17.862], [3.838, 3.288, 22.764], [5.526, 4.491, 20.999], [7.34, 7.073, 24.166], [0.344, 8.544, 22.77], [0.345, 5.821, 22.577], [7.333, 3.294, 22.77], [0.582, 1.054, 20.423], [0.344, 7.077, 24.16], [2.092, 9.662, 23.063], [3.845, 5.817, 22.58], [5.446, 8.461, 19.495], [3.504, 7.478, 19.647], [3.655, 1.849, 15.339], [7.336, 1.827, 24.16], [9.096, 8.224, 24.592], [9.481, 0.764, 16.433], [5.773, 7.124, 20.937], [3.441, 10.186, 15.3], [6.332, 4.882, 17.307], [2.084, 8.76, 17.117], [5.801, 8.319, 14.929], [7.344, 8.49, 16.227], [0.659, 9.818, 14.503], [0.452, 9.818, 16.505], [0.434, 10.186, 18.765], [7.353, 0.024, 16.568], [9.56, 5.785, 16.826], [7.372, 9.445, 19.185], [2.987, 0.836, 15.663], [0.595, 6.489, 15.876], [2.191, 4.28, 15.991], [9.44, 8.531, 17.302], [4.257, 3.839, 14.871], [8.773, 8.619, 14.823], [8.078, 1.58, 17.942], [8.316, 0.77, 16.981], [5.617, 9.897, 20.995], [2.239, 1.984, 20.848], [7.846, 1.404, 13.023], [6.502, 0.942, 11.722], [5.719, 6.118, 18.805]]}, "structure_after_r2SCAN": {"cell_angstrom": [10.5, 10.5, 30.0], "elements": "Si Si O O O Si O Si Si O O Si O O Si O O O O O O Si O O Si Si Si Si O O O Si O O O O Si O Si O O O O O Si O O O Si O O Si O Si O O Si O O O Si O Si O O O O O Si O Si O O O O Hf O Hf O Hf O O Hf O Hf Hf O O Hf O O O Hf O Hf O Hf O O O Hf O Hf O Hf Hf O Hf O O O O O O O O O O O O Hf O O O O Hf Hf O O Hf O O O Hf Hf Hf O Hf O O Hf O O O O Sn O O Sn O Sn O O Sn O C O O O Sn O O C O O O Sn O", "tags": "011011000100011110110110101111011001110111111100100100111010000011000100212111112222122221121212211111221112212111212121221212121222212221112211111111111111111111111111", "positions_angstrom": [[5.265, 9.789, 6.464], [7.525, 5.774, 9.498], [1.89, 5.746, 13.642], [4.364, 3.748, 6.869], [8.599, 5.315, 10.61], [2.074, 6.132, 15.213], [2.082, 4.79, 7.519], [4.171, 7.804, 8.477], [0.012, 1.104, 7.191], [3.368, 9.221, 12.192], [4.382, 6.175, 8.196], [0.307, 8.926, 6.199], [2.952, 1.602, 7.674], [10.349, 1.808, 13.49], [8.937, 9.359, 11.206], [6.611, 4.714, 15.157], [8.277, 6.395, 14.055], [5.263, 8.869, 7.841], [9.538, 2.938, 11.257], [10.19, 10.131, 11.943], [6.665, 4.502, 8.989], [3.435, 7.792, 11.461], [1.792, 2.926, 9.417], [0.81, 10.486, 6.302], [0.567, 0.395, 13.132], [8.231, 9.89, 6.436], [1.033, 6.314, 12.4], [8.973, 7.751, 13.542], [6.454, 5.141, 12.646], [2.015, 0.877, 12.531], [0.596, 0.721, 8.689], [7.527, 5.003, 13.839], [3.374, 7.108, 15.314], [3.448, 6.298, 5.828], [4.139, 8.991, 5.538], [7.762, 10.322, 10.608], [3.239, 0.269, 11.689], [6.766, 2.722, 10.9], [2.056, 1.378, 9.007], [1.977, 7.146, 11.383], [9.402, 8.382, 9.989], [10.424, 7.335, 12.965], [6.424, 6.603, 10.387], [8.65, 3.887, 13.557], [9.911, 4.379, 10.583], [4.69, 0.94, 11.986], [1.498, 8.148, 5.408], [10.365, 4.466, 8.996], [9.083, 2.526, 12.794], [6.758, 9.815, 5.777], [2.825, 8.132, 7.619], [5.817, 3.48, 9.879], [8.307, 6.558, 8.288], [2.994, 7.885, 6.011], [4.012, 8.134, 10.005], [2.857, 0.503, 10.112], [5.534, 5.758, 11.482], [8.932, 0.849, 6.828], [8.184, 8.426, 12.302], [9.318, 9.075, 5.51], [3.603, 5.219, 7.089], [0.397, 2.699, 7.08], [4.455, 2.186, 7.475], [5.073, 0.924, 6.638], [4.823, 4.47, 10.736], [0.487, 5.065, 11.56], [5.297, 2.321, 8.874], [10.45, 8.149, 7.618], [1.056, 3.74, 8.189], [4.453, 6.746, 12.153], [9.045, 8.014, 8.447], [8.076, 9.159, 7.869], [2.326, 6.232, 24.469], [5.545, 8.85, 17.172], [9.322, 6.232, 24.466], [9.544, 9.146, 19.326], [10.635, 5.61, 18.468], [4.233, 6.153, 20.359], [4.924, 4.59, 17.024], [7.536, 1.044, 20.4], [9.315, 3.423, 24.525], [2.321, 0.982, 24.475], [0.573, 2.274, 24.103], [0.577, 1.02, 22.519], [9.4, 3.791, 18.73], [9.329, 10.111, 23.006], [9.327, 0.983, 24.477], [0.572, 3.746, 22.717], [4.074, 7.522, 24.101], [6.029, 2.217, 20.155], [8.943, 7.377, 19.937], [5.824, 8.672, 24.528], [7.346, 6.106, 20.389], [5.82, 0.982, 24.462], [2.429, 9.326, 19.105], [7.582, 1.015, 22.519], [2.325, 4.86, 22.998], [9.384, 4.967, 20.788], [2.256, 5.539, 20.878], [3.385, 5.101, 18.851], [4.13, 8.889, 15.774], [7.766, 7.177, 16.732], [9.319, 4.857, 22.999], [7.56, 6.268, 22.519], [0.436, 6.292, 20.386], [4.227, 1.369, 20.343], [1.9, 1.39, 16.296], [5.817, 4.862, 23.002], [2.326, 3.424, 24.526], [0.892, 8.132, 19.794], [2.324, 8.674, 24.527], [2.234, 10.414, 20.808], [4.222, 10.306, 19.007], [7.55, 4.598, 18.976], [7.578, 8.992, 22.716], [9.245, 2.262, 20.121], [5.819, 6.23, 24.48], [9.486, 10.361, 20.899], [4.062, 1.013, 22.514], [3.623, 2.231, 18.611], [5.825, 10.104, 22.998], [5.817, 3.422, 24.526], [0.825, 3.012, 18.693], [4.075, 8.989, 22.708], [8.824, 4.804, 16.832], [4.069, 2.273, 24.095], [2.604, 3.646, 17.862], [4.071, 3.736, 22.7], [5.745, 4.95, 20.946], [7.573, 7.522, 24.103], [0.577, 8.992, 22.706], [0.578, 6.27, 22.514], [7.567, 3.742, 22.707], [0.731, 1.457, 20.335], [0.577, 7.526, 24.097], [2.326, 10.11, 23.0], [4.078, 6.266, 22.517], [5.679, 8.851, 19.33], [3.738, 7.879, 19.452], [3.807, 2.42, 16.015], [7.57, 2.276, 24.097], [9.329, 8.672, 24.529], [9.658, 0.978, 16.331], [5.931, 7.582, 20.872], [3.621, 10.856, 15.268], [6.777, 5.36, 17.252], [2.367, 9.202, 17.015], [5.754, 8.949, 14.609], [7.241, 8.973, 15.901], [0.839, 9.983, 14.435], [0.658, 10.126, 16.418], [0.638, 10.589, 18.68], [7.485, 0.428, 16.487], [9.727, 6.611, 16.914], [7.611, 9.867, 19.073], [3.098, 1.355, 15.838], [0.721, 6.831, 15.715], [2.41, 4.739, 15.99], [9.933, 8.681, 17.312], [4.487, 4.227, 15.11], [8.892, 8.777, 14.786], [8.29, 2.141, 17.628], [8.493, 1.174, 16.832], [5.842, 10.295, 20.911], [2.434, 2.449, 20.717], [7.875, 1.451, 13.034], [6.602, 0.966, 11.662], [6.09, 6.644, 18.729]]}, "run_times": ["melt and quench of 2 cells with the learned potential PET-MAD, 64 runs (168 atoms): 2,251 to 5,944 s each on 4 vCPUs (AMD EPYC, Intel Xeon).", "r²SCAN relaxation, 119 runs (168 atoms): 182 to 920 s each on 16 vCPUs (AMD EPYC, Intel Xeon).", "HSE06 single point, 4 runs (168 atoms): 528 to 928 s each on 16 vCPUs (AMD EPYC, Intel Xeon)."]}